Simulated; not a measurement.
{"material": "amorphous SiO₂/largely crystalline HfO₂ with an oxide layer of 75% Y and 25% Nb", "family": "dipole layers between amorphous silica and largely crystalline hafnia", "design": {"dopant": "Nb", "codopant": "Y", "share": 75}, "added_cations_1e14_per_cm2": {"Nb": 1.81, "Y": 5.44}, "method": "Learned potentials made this structure. NEP89 quenched the two films, and PET-MAD relaxed them, and then, with every mass set to 25 u, melted the middle of the stack at 5000 K, held it at 3200 K for 4.5 ps, cooled it to 1400 K in 9 ps and then to 100 K, and relaxed it. r²SCAN at 500 eV (PAW, Γ point, dipole correction) then relaxed it for up to 12 steps, towards 0.12 eV/Å. Atoms tagged 0 stayed where the potentials put them, and those tagged 2 moved as one body. The undoped stacks' and crystalline oxides' values were calculated beforehand in the DFT code, with the same PAW files. A threshold shift is the vacuum step of a blank, which is the same stack with a layer of HfO₂, less this stack's.", "check_against_measurements": "This method missed its check: for six elements, differences between mean shifts were 0.32 V off, where 0.25 was allowed and predicting no change gives 0.44. That supports a large change's direction, and not its size. The other quantities are unchecked. No measured shift was compared for Nb. Measured with Y alone, in other stacks: −0.14 V for 0.1 nm of its oxide, and −0.22 V for 0.7 nm (Zheng et al., IEEE Transactions on Electron Devices, 2022).", "limits": "There is no silicon channel, gate metal or fixed charge, and the layer was put at the interface by hand. The potentials have no explicit long-range electrostatics. PET-MAD's energies favour large dipoles more than r²SCAN's do, so it probably exaggerates differences between layers. The slab's free faces can set its gap. The melt's height is fixed by an assumed volume for each oxide, which the added thickness mostly repeats.", "note": "This is one small glass. Its step scatters from glass to glass by 0.6 to 1.2 V, depending on the layer, so only the mean of many is a prediction. A state's shares are as the DFT code divides it among the atoms, and another division would give other shares.", "zero_of_the_shifts": "The blank only adds HfO₂ to HfO₂, which should shift nothing, yet its vacuum step lies 0.26 ± 0.05 V from that of the stack with no layer, for an unknown cause. So the zero of these shifts is unsure by about that much, and those from the blank were mostly more negative than the measured ones.", "threshold_shift_of_all_cells_V": {"mean": -0.374, "standard_error": 0.071, "cells": 128, "mean_from_the_stack_with_no_layer": -0.109}, "r2SCAN": {"vacuum_step_hafnia_less_silica_eV": 0.534, "slab_gap_eV": 3.129, "highest_filled_state_shares": {"O": 0.95, "Si": 0.0, "Hf": 0.05, "Y": 0.0, "Nb": 0.0}, "lowest_empty_state_shares": {"O": 0.36, "Si": 0.02, "Hf": 0.0, "Y": 0.02, "Nb": 0.6}, "threshold_shift_V": -1.51, "largest_force_left_eV_per_angstrom": 0.098, "dopants": {"Nb": {"effective_coordination_number": 3.68, "oxygen_bond_angstrom": 1.837, "share_of_its_oxygens_on_Si": 0.38, "share_of_its_oxygens_on_Hf": 0.38}, "Y": {"effective_coordination_number": 4.83, "oxygen_bond_angstrom": 2.227, "share_of_its_oxygens_on_Si": 0.45, "share_of_its_oxygens_on_Hf": 0.45}}, "Si_O_Si_bridges": 42, "oxygens_on_one_Si": 12, "O_O_bonds": 0}, "structure_from_the_learned_potentials": {"cell_angstrom": [10.5, 10.5, 30.0], "elements": "O O O O O O Si O Si Si Si O O O O O Si Si Si O O O O O O Si Si Si O O O Si O O O O Si O O O O Si O O O O Si Si O O Si Si O O Si O O O O O Si Si Si Si O O O Si O O O Si O O Hf O O Hf O Hf O O O Hf O Hf O O O O Hf O Hf Hf Hf Hf O O O O O O Hf O O O Hf O Hf O O O O Hf O O Hf Hf O O O Hf O O Hf O Hf O O O Hf Hf O O O Hf Hf O O O O Hf O O Y O Y O O O O O O Y O Nb O Y O O Y O O Y Nb O", "tags": "1011100110110100010100100110001000010111100100001000111100111110010101012111221222212211122121112112112221111211222212122112211221112212211122211111111111111111111111", "positions_angstrom": [[7.855, 2.575, 10.162], [5.072, 6.774, 6.759], [4.812, 6.654, 10.427], [7.694, 4.473, 11.862], [0.352, 8.212, 12.1], [7.881, 7.636, 6.421], [1.552, 8.604, 6.764], [6.43, 8.525, 11.14], [4.843, 5.178, 9.799], [4.148, 9.952, 6.596], [8.818, 0.398, 13.578], [10.31, 5.807, 12.681], [2.979, 3.093, 6.666], [3.791, 0.852, 10.67], [3.766, 5.393, 8.488], [9.77, 1.144, 8.853], [4.413, 2.364, 6.897], [4.984, 7.861, 11.432], [8.202, 1.289, 9.257], [6.443, 4.75, 9.53], [1.189, 4.68, 8.248], [5.832, 3.13, 6.589], [2.516, 10.285, 13.091], [2.469, 7.542, 7.628], [9.342, 5.638, 5.7], [3.583, 6.584, 13.536], [3.738, 10.317, 11.984], [9.357, 4.074, 6.147], [6.7, 7.83, 8.613], [0.802, 9.751, 7.627], [1.024, 6.384, 10.318], [0.252, 5.694, 9.109], [4.373, 0.968, 6.049], [9.897, 6.681, 8.108], [2.63, 5.498, 6.165], [8.901, 8.427, 10.184], [3.447, 0.871, 9.05], [7.858, 1.592, 13.012], [0.568, 9.952, 10.262], [4.228, 4.194, 10.962], [9.979, 3.649, 14.069], [7.42, 2.819, 6.869], [1.883, 1.278, 8.867], [4.048, 5.065, 13.657], [0.444, 3.66, 6.059], [4.423, 2.023, 8.486], [1.805, 4.212, 6.791], [0.62, 0.262, 8.867], [9.147, 10.143, 12.153], [3.784, 10.035, 8.189], [9.432, 7.019, 6.568], [6.34, 7.835, 7.035], [5.102, 0.104, 12.771], [9.399, 4.885, 9.816], [7.351, 8.761, 9.846], [3.084, 7.404, 14.864], [8.34, 2.939, 5.461], [7.462, 1.465, 7.802], [4.865, 7.434, 12.991], [2.384, 6.64, 12.463], [4.07, 3.796, 12.594], [7.922, 4.332, 10.305], [0.882, 6.702, 11.907], [3.541, 6.37, 7.214], [8.438, 3.956, 7.545], [7.382, 10.471, 9.821], [2.795, 9.296, 5.891], [10.08, 5.261, 14.214], [5.598, 9.187, 6.471], [10.173, 0.828, 14.331], [0.24, 7.899, 6.025], [9.978, 9.185, 11.186], [7.804, 3.084, 22.521], [2.184, 1.898, 16.107], [2.729, 2.938, 20.344], [6.065, 8.446, 16.874], [7.803, 10.086, 22.521], [3.965, 1.331, 23.018], [8.058, 9.97, 14.682], [1.299, 6.58, 24.113], [7.847, 1.333, 24.478], [10.331, 6.582, 22.719], [10.33, 3.082, 22.721], [7.648, 3.069, 20.47], [2.594, 4.83, 24.489], [1.3, 3.08, 24.114], [1.44, 8.62, 20.026], [9.794, 9.934, 18.775], [6.64, 9.169, 19.817], [7.847, 4.832, 24.476], [6.554, 3.079, 24.108], [3.892, 8.436, 20.875], [9.217, 4.831, 23.005], [10.233, 4.505, 19.155], [4.886, 5.01, 18.693], [8.013, 0.064, 19.557], [0.153, 1.33, 24.534], [0.75, 4.527, 17.422], [3.533, 5.243, 16.946], [5.407, 1.329, 24.539], [9.206, 8.125, 17.03], [3.902, 10.153, 15.77], [1.3, 10.079, 24.114], [0.153, 4.832, 24.535], [2.553, 6.584, 22.532], [6.372, 6.69, 18.836], [6.993, 2.582, 17.431], [6.324, 4.616, 20.242], [3.397, 1.404, 17.536], [10.33, 10.08, 22.722], [1.325, 7.348, 17.509], [7.734, 0.427, 17.485], [5.078, 10.08, 22.726], [6.554, 6.579, 24.107], [2.594, 1.334, 24.49], [5.406, 8.329, 24.539], [2.55, 6.826, 20.421], [9.217, 1.331, 23.006], [8.84, 1.389, 20.88], [2.552, 3.085, 22.53], [7.804, 6.584, 22.521], [7.717, 6.431, 20.355], [3.875, 3.152, 18.641], [2.595, 8.333, 24.487], [3.966, 8.33, 23.016], [9.037, 7.978, 20.649], [10.263, 7.935, 18.92], [5.407, 4.83, 24.538], [7.846, 8.332, 24.475], [6.659, 1.714, 19.422], [2.757, 10.144, 20.274], [5.208, 8.436, 18.71], [0.152, 8.329, 24.536], [5.078, 3.08, 22.726], [7.615, 2.374, 15.626], [6.554, 10.079, 24.108], [9.218, 8.33, 23.005], [8.927, 4.808, 20.88], [3.767, 1.31, 20.997], [2.09, 1.22, 19.135], [5.078, 6.579, 22.724], [3.965, 4.83, 23.017], [2.552, 10.086, 22.531], [3.519, 4.886, 20.691], [7.651, 3.672, 13.923], [8.656, 5.662, 14.922], [1.253, 2.344, 14.276], [5.48, 3.072, 12.975], [8.922, 6.199, 18.681], [0.857, 3.357, 20.196], [3.864, 6.82, 18.893], [1.0, 5.629, 14.918], [2.762, 2.925, 12.836], [6.21, 10.394, 15.832], [6.305, 4.506, 17.311], [2.642, 9.318, 14.811], [5.291, 1.601, 16.879], [7.645, 6.671, 16.876], [8.618, 3.304, 18.647], [0.79, 6.157, 19.808], [9.59, 10.153, 16.498], [1.153, 9.514, 15.707], [3.901, 10.01, 18.556], [6.206, 1.572, 11.675], [1.829, 5.821, 16.657], [3.764, 8.898, 11.193]]}, "structure_after_r2SCAN": {"cell_angstrom": [10.5, 10.5, 30.0], "elements": "O O O O O O Si O Si Si Si O O O O O Si Si Si O O O O O O Si Si Si O O O Si O O O O Si O O O O Si O O O O Si Si O O Si Si O O Si O O O O O Si Si Si Si O O O Si O O O Si O O Hf O O Hf O Hf O O O Hf O Hf O O O O Hf O Hf Hf Hf Hf O O O O O O Hf O O O Hf O Hf O O O O Hf O O Hf Hf O O O Hf O O Hf O Hf O O O Hf Hf O O O Hf Hf O O O O Hf O O Y O Y O O O O O O Y O Nb O Y O O Y O O Y Nb O", "tags": "1011100110110100010100100110001000010111100100001000111100111110010101012111221222212211122121112112112221111211222212122112211221112212211122211111111111111111111111", "positions_angstrom": [[7.861, 2.587, 10.132], [5.072, 6.774, 6.759], [4.89, 6.61, 10.415], [7.63, 4.514, 11.806], [0.323, 8.219, 12.093], [7.881, 7.636, 6.421], [1.552, 8.604, 6.764], [6.517, 8.469, 11.151], [4.883, 5.151, 9.762], [4.148, 9.952, 6.596], [8.825, 0.442, 13.43], [10.333, 5.774, 12.502], [2.979, 3.093, 6.666], [3.811, 0.833, 10.646], [3.766, 5.393, 8.488], [9.77, 1.144, 8.853], [4.413, 2.364, 6.897], [5.054, 7.828, 11.408], [8.202, 1.289, 9.257], [6.468, 4.727, 9.431], [1.189, 4.68, 8.248], [5.832, 3.13, 6.589], [2.528, 10.213, 12.987], [2.469, 7.542, 7.628], [9.342, 5.638, 5.7], [3.571, 6.577, 13.458], [3.776, 10.273, 11.942], [9.357, 4.074, 6.147], [6.7, 7.83, 8.613], [0.802, 9.751, 7.627], [1.042, 6.472, 10.236], [0.252, 5.694, 9.109], [4.373, 0.968, 6.049], [9.897, 6.681, 8.108], [2.63, 5.498, 6.165], [8.946, 8.436, 10.104], [3.447, 0.871, 9.05], [7.851, 1.627, 12.872], [0.634, 9.916, 10.229], [4.296, 4.132, 10.895], [9.932, 3.606, 13.843], [7.42, 2.819, 6.869], [1.883, 1.278, 8.867], [4.003, 5.05, 13.546], [0.444, 3.66, 6.059], [4.423, 2.023, 8.486], [1.805, 4.212, 6.791], [0.62, 0.262, 8.867], [9.154, 10.226, 11.979], [3.784, 10.035, 8.189], [9.432, 7.019, 6.568], [6.34, 7.835, 7.035], [5.142, 0.08, 12.719], [9.421, 4.872, 9.803], [7.383, 8.759, 9.835], [3.037, 7.359, 14.784], [8.34, 2.939, 5.461], [7.462, 1.465, 7.802], [4.893, 7.408, 12.964], [2.421, 6.688, 12.338], [4.067, 3.764, 12.528], [7.925, 4.337, 10.272], [0.905, 6.737, 11.833], [3.541, 6.37, 7.214], [8.438, 3.956, 7.545], [7.369, 10.46, 9.781], [2.795, 9.296, 5.891], [10.105, 5.203, 14.024], [5.598, 9.187, 6.471], [10.204, 0.821, 14.161], [0.24, 7.899, 6.025], [10.002, 9.19, 11.132], [7.903, 3.086, 22.24], [2.252, 1.844, 15.884], [2.813, 2.94, 20.088], [6.1, 8.421, 16.655], [7.903, 10.088, 22.241], [4.065, 1.333, 22.738], [8.073, 9.95, 14.465], [1.399, 6.582, 23.833], [7.947, 1.335, 24.198], [10.431, 6.584, 22.439], [10.43, 3.084, 22.441], [7.752, 3.061, 20.216], [2.694, 4.832, 24.209], [1.4, 3.082, 23.833], [1.53, 8.612, 19.747], [9.854, 9.933, 18.543], [6.723, 9.109, 19.603], [7.946, 4.834, 24.196], [6.654, 3.081, 23.827], [3.994, 8.431, 20.57], [9.317, 4.833, 22.725], [10.321, 4.495, 18.882], [4.97, 5.003, 18.434], [8.085, 0.023, 19.374], [0.253, 1.332, 24.254], [0.891, 4.471, 17.176], [3.653, 5.215, 16.654], [5.507, 1.331, 24.259], [9.275, 8.138, 16.772], [3.949, 10.104, 15.613], [1.4, 10.081, 23.834], [0.253, 4.833, 24.255], [2.653, 6.586, 22.252], [6.429, 6.673, 18.588], [7.064, 2.546, 17.231], [6.427, 4.601, 19.955], [3.489, 1.394, 17.314], [10.429, 10.082, 22.442], [1.401, 7.305, 17.24], [7.73, 0.366, 17.311], [5.178, 10.082, 22.446], [6.654, 6.581, 23.827], [2.694, 1.336, 24.21], [5.506, 8.331, 24.258], [2.623, 6.816, 20.15], [9.317, 1.333, 22.726], [8.948, 1.392, 20.612], [2.652, 3.087, 22.25], [7.904, 6.586, 22.24], [7.807, 6.422, 20.088], [3.976, 3.143, 18.385], [2.694, 8.334, 24.207], [4.066, 8.332, 22.736], [9.13, 7.978, 20.375], [10.347, 7.931, 18.659], [5.507, 4.832, 24.258], [7.946, 8.334, 24.195], [6.738, 1.699, 19.205], [2.835, 10.147, 20.021], [5.26, 8.414, 18.524], [0.252, 8.331, 24.255], [5.178, 3.082, 22.446], [7.808, 2.276, 15.471], [6.654, 10.081, 23.828], [9.317, 8.332, 22.725], [9.025, 4.806, 20.602], [3.863, 1.31, 20.716], [2.163, 1.219, 18.891], [5.178, 6.581, 22.444], [4.065, 4.832, 22.737], [2.652, 10.088, 22.251], [3.618, 4.888, 20.405], [7.628, 3.683, 13.894], [8.705, 5.649, 14.74], [1.25, 2.37, 14.142], [5.461, 3.056, 12.976], [8.997, 6.196, 18.41], [0.942, 3.355, 19.923], [3.917, 6.796, 18.604], [1.06, 5.488, 14.684], [2.761, 2.883, 12.679], [6.246, 10.354, 15.646], [6.401, 4.476, 17.023], [2.623, 9.305, 14.748], [5.361, 1.612, 16.596], [7.691, 6.709, 16.648], [8.711, 3.286, 18.379], [0.867, 6.151, 19.536], [9.586, 10.191, 16.318], [1.208, 9.587, 15.717], [4.006, 10.026, 18.31], [6.162, 1.614, 11.624], [1.943, 5.786, 16.409], [3.867, 8.88, 11.104]]}, "run_times": ["melt and quench of 2 cells with the learned potential PET-MAD, 64 runs (166 atoms): 2,129 to 5,341 s each on 4 vCPUs (AMD EPYC, Intel Xeon).", "r²SCAN relaxation, 128 runs (166 atoms): 112 to 781 s each on 16 vCPUs (AMD EPYC, Intel Xeon).", "HSE06 single point, 4 runs (166 atoms): 390 to 720 s each on 16 vCPUs (AMD EPYC, Intel Xeon)."]}